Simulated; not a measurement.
{"formula": "Mg(VO)2(PO4)2", "space_group": "P2_1/c", "property": "relaxed structure and formation energy", "method": {"name": "r²SCAN+U (U = 1 eV on V)", "program": "dft", "known_error": "On oxides and halides with a U in our tests, it missed measured formation enthalpies by 0.03 eV per atom and volumes by 1% on average. Its competing phases and elements may have used any of our builds. Put on one zero, their energies agreed within 0.13 meV per atom in nine of ten, but about one magnetic run in fifty ended in another state."}, "notes": ["A learned potential took the relaxation's first steps, and DFT finished it. No distortion of lower symmetry was looked for, except any that an order of spins or orbitals brings, so the crystal may be unstable against one.", "The hull is built from a list of measured and predicted phases of these elements, in the same method. Most of those were relaxed by a learned potential and then loosely by DFT, which in a few left the potential's cell as it was.", "The energies of the metals with a U, and of O₂, F₂ and Cl₂, each have a shift that is fitted to measured formation enthalpies.", "A label such as O1 counts that element's sites, in the structure's order.", "The formation energy is relative to hcp Mg, V's fitted energy, black P (measured enthalpies usually start from red P or else from white P, which lies higher) and O₂'s fitted energy.", "In our tests on six oxides and oxyhalides of Ti or V with one d electron, the gap in r²SCAN with a U was 0.1 to 0.7 eV too narrow in three, but about 0.8 too wide in the three whose measured gaps are only 0.1 to 0.2 eV.", "r²SCAN+U can choose the wrong magnetic order, or give one to a crystal that really has none.", "A U can give moments to a compound with one d electron that really has none, as it does the metal SrVO₃, and VO₂, whose ions really pair."], "caution": "Some of these results are doubtful; see the notes after them.", "structure": {"cell": {"a": 6.326, "b": 7.325, "c": 7.367, "beta": 90.28}, "sites": [["Mg", "2a", 0, 0, 0], ["V", "4e", 0.2588, 0.2197, 0.6702], ["P", "4e", 0.2503, 0.6211, 0.8741], ["O", "4e", 0.0582, 0.7489, 0.382], ["O", "4e", 0.2208, 0.0051, 0.2073], ["O", "4e", 0.2318, 0.1621, 0.8857], ["O", "4e", 0.2621, 0.508, 0.0471], ["O", "4e", 0.4438, 0.744, 0.8542]], "relaxed_in": "r²SCAN+U (U = 1 eV on V)", "before_relaxation": {"source": "a guess, made by putting other elements into another crystal's structure, and relaxing or resizing it with learned potentials", "space_group": "P2_1/c", "cell": {"a": 6.35, "b": 7.363, "c": 7.358, "beta": 90.03}, "sites": [["Mg", "2a", 0, 0, 0], ["V", "4e", 0.2572, 0.2176, 0.6698], ["P", "4e", 0.2503, 0.6196, 0.871], ["O", "4e", 0.0625, 0.7481, 0.38], ["O", "4e", 0.2174, 0.0072, 0.2066], ["O", "4e", 0.2271, 0.1612, 0.8869], ["O", "4e", 0.2608, 0.5077, 0.0441], ["O", "4e", 0.4459, 0.7381, 0.8474]]}}, "values": {"formation_energy_eV_per_atom": -2.638, "energy_above_hull_meV_per_atom": 0, "band_gap_eV": 1.82, "gap_is_direct": false, "least_direct_gap_eV": 1.83, "density_g_per_cm3": 3.39, "volume_Å3_per_atom": 11.38, "magnetic_order": "antiferromagnetic", "kind_of_order_is_decided_in_this_method": true, "net_moment_μB_per_formula_unit": 0.0, "dimensions_of_bonding": 3, "is_polar": false, "nearest_neighbours_Å": {"P–O": 1.52, "V–O": 1.65, "Mg–O": 2.05}, "neighbours": {"Mg": "6 O (2 at 2.05, 2 at 2.06 and 2 at 2.07 Å) [MgO₆ octahedron, angles 78 to 102°]", "V": "6 O (1 at 1.65 and 5 at 1.90 to 2.27 Å) [VO₆ octahedron, uneven bonds, angles 73 to 104°]", "P": "4 O (1 at 1.52, 1 at 1.53 and 2 at 1.55 Å)", "O1 and O2": "1 P at 1.55 Å, 1 V at 2.05 Å and 1 Mg at 2.05 to 2.06 Å", "O3": "2 V at 1.65 and 2.27 Å and 1 Mg at 2.07 Å", "O4 and O5": "1 P at 1.52 to 1.53 Å and 1 V at 1.90 Å (P–O–V 138 to 151°)"}, "shortest_distances_of_other_pairs_Å": {"Mg–V": 2.91, "V–V": 3.71}, "lowest_mixture_of_other_formulas": [{"formula": "V4O5(PO4)2", "space_group": "P1", "share_of_atoms": 0.633, "formation_energy_eV_per_atom": -2.478, "structure_is_from": "the Materials Project"}, {"formula": "Mg2P2O7", "space_group": "P2_1/c", "share_of_atoms": 0.367, "formation_energy_eV_per_atom": -2.866, "structure_is_from": "the Materials Project"}], "energy_above_that_mixture_meV_per_atom": -18}, "notes_on_the_results": {"notes": ["Through its 6 O, Mg shares faces with 2 V, and corners with 2 V and 4 P. Through its 6 O, V shares a face with 1 Mg, and corners with 1 Mg, 2 V (V–O–V 141°) and 4 P. Through its 4 O, P shares corners with 2 Mg and 4 V.", "Another structure of this formula, one from the Materials Project in space group C2/m, lies 33 meV per atom above the crystal.", "Not all of this formula's structures in our list were calculated, and another may lie nearer to the crystal in energy than the one that is 33 meV per atom higher.", "The relaxed crystal is itself among the listed phases, one built by analogy with a form of NiV₂P₂O₁₀.", "Occupations of the d shells' natural orbitals, out of 1 for each spin, with U = 1 eV on V: V, majority 0.99, 0.35, 0.28, 0.26, 0.22 and minority 0.30, 0.24, 0.22, 0.19, 0.10.", "The electrons with a U may settle in several states, and this is the lowest that a search found in this cell.", "The band gap is indirect, from the zone-boundary point k = (0.5, 0.5, 0) to a point near k = (0.49, 0.5, −0.2). At their nearest, the two edges' k-points lie 0.17 Å⁻¹ apart. The least direct gap lies at a point near k = (0.5, 0.5, −0.17). Here k is in the reciprocal axes of the conventional cell."]}, "run_times": {"relaxation_and_ground_state": ["The learned potential PET-OMat, first guess at the structure, which DFT may not use (30 atoms): 9 s on 4 vCPUs (Intel Xeon).", "r²SCAN+U single point, 21 runs (spin-polarised): from 8 s (30 atoms, 3×3×3 k-mesh, light settings) to 58 s (30 atoms, 108 k-points) on 16 vCPUs (AMD EPYC), summing to 6.9 min.", "r²SCAN+U single point (30 atoms, 36 k-points, light settings): 18 s on 4 vCPUs (AMD EPYC).", "r²SCAN+U search for the lowest filling of the orbitals, 2 runs (30 atoms, 8 k-points, spin-polarised, light settings): 28 to 74 s each on 4 vCPUs (AMD EPYC).", "r²SCAN+U relaxation (30 atoms, 36 k-points, spin-polarised, 7 steps): 27 s on 16 vCPUs (AMD EPYC).", "r²SCAN+U single point with band energies, 3 runs (30 atoms, 108 k-points, spin-polarised): from 55 s (bands at 15 k-points) to 2.9 min (bands at 56 k-points) on 16 vCPUs, summing to 5.6 min.", "Together these used 3.6 vCPU-hours."]}}